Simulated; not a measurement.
{"formula": "TlPb2Br5", "space_group": "I4/mcm", "property": "spin–orbit splittings at the band edges", "method": {"name": "r²SCAN with spin–orbit coupling", "program": "dft", "known_error": "In our tests on 11 semiconductors with no atom heavier than tellurium, r²SCAN's split-off energies were typically 5% under the measured ones (in Carrier and Wei, arXiv:cond-mat/0403409), while its gaps are usually too narrow, and its spin splittings have had only one test against measurement (Sakano et al., arXiv:1205.3005)."}, "notes": ["The bands, and so the gap, were made self-consistent with spin–orbit coupling, with no atom moved.", "The crystal has an inversion, which with time reversal keeps every level twofold, so no band's spins are split.", "Coordinates of k are in the reciprocal axes of the conventional cell.", "The remaining notes are on the crystal's structure and ground state.", "Without spin–orbit coupling, the gap in r²SCAN+rVV10 of a halide of Tl or Pb is typically about 10% too narrow.", "With spin–orbit coupling a gap in r²SCAN+rVV10 is usually too narrow, so it needn't be nearer the real one than the gap without."], "structure": {"cell": {"a": 8.361, "c": 14.043}, "sites": [["Tl", "4a", 0, 0, 0.25], ["Pb", "8h", 0.1623, 0.6623, 0], ["Br", "4c", 0, 0, 0], ["Br", "16l", 0.155, 0.655, 0.3593]], "relaxed_in": "r²SCAN+rVV10", "starting_structure": "a calculated one from the Open Quantum Materials Database"}, "values": {"r²SCAN_gap_without_the_coupling_eV": 3.31, "r²SCAN_gap_with_the_coupling_eV": 2.69, "valence_top_at": "near k = (0.63, 0, 0)", "conduction_bottom_at": "zone-boundary point k = (0, 0, 1)", "valence_spin_splitting_meV": 0, "valence_spin_splitting_coefficient_α_eV_Å": 0, "conduction_spin_splitting_meV": 0, "conduction_spin_splitting_coefficient_α_eV_Å": 0}, "ground_state": {"method": "r²SCAN+rVV10", "program": "dft", "energy_above_hull_meV_per_atom": 0, "magnetic_order": "none"}, "notes_on_the_results": {"notes": ["Without the coupling, neither edge is a threefold level that lies clear of the other bands, so no split-off energy is given."]}, "run_times": {"this_property": ["r²SCAN single point, 2 runs (16 atoms): 12 s (3×3×3 k-mesh) and 17 s (75 k-points) on 4 vCPUs (Intel Xeon).", "r²SCAN single point with band energies, 2 runs (16 atoms, 3×3×3 k-mesh): 16 s (bands at 38 k-points) and 28 s (bands at 30 k-points) on 16 vCPUs (Intel Xeon).", "r²SCAN single point with band energies, 4 runs (16 atoms, 3×3×3 k-mesh): from 23 s to 24 s (both of those: bands at 15 k-points) on 4 vCPUs (Intel Xeon), summing to 95 s.", "r²SCAN+SOC single point with band energies (16 atoms, 3×3×3 k-mesh, with a search for the band edges over many further k-points): 17 s on 16 vCPUs (Intel Xeon).", "Together these used 25 vCPU-minutes."]}}